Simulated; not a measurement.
{"guest": "Mo", "face": "CoSi(100)", "about": "Mo in place of Co, from the face inwards. That bears on whether it gathers at the face of a growing film of CoSi, or is buried in it. The face was cut from the crystal with a = 4.42 Å, with Co and Si outermost. In r²SCAN+rVV10 a thinner clean slab has a lower magnetic state, which isn't used.", "method": "Plane-wave PAW DFT in VASP 6.6.1, with its usual datasets at 450 eV. rev-vdW-DF2 made the structures, from the proposals of the learned potential PET-MAD. RPBE, BEEF-vdW and r²SCAN+rVV10 are single points on those, with all lengths scaled to each one's own lattice. The face is an ideal one, in a small cell with no other defect, and energies are electronic unless they say otherwise. The slab is Co40Si40, 9.7 Å thick with its lowest 24 atoms held, in a cell of 0.78 nm² by 23.3 Å. Its k-mesh is 3×3 for structures and 4×4 shifted for energies, which are extrapolated from a Gaussian smearing of 0.2 eV, and have a dipole correction. The slab's runs have no spin, and each state was tested for a magnet from one start in rev-vdW-DF2. Against rev-vdW-DF2's, lengths are +0.9% in RPBE, +0.3% in BEEF-vdW, -0.9% in r²SCAN+rVV10. The guest is counted from solid Mo, and the atom that it replaces from ferromagnetic solid Co, which needn't be in equilibrium with this compound.", "search": "One Co atom was replaced in each of 4 of its planes. At each site, PET-MAD relaxed 32 starts up to 1.5 Å off the site, and DFT the lowest one or two that stayed within 2.4 Å of it and left the other atoms on theirs. Any structure in which whole planes of the film had slid was set aside, even if lower, since these values are for the unfaulted film. The guest may be lower between the atoms, on top of the face, or where a neighbour has filled the site, none of which is sought here, and nor is any barrier.", "known_errors": ["Our check against measurements, mostly quoted ones, had only lone atoms in pure metals, with no halogen and only two on a lattice site. It added the interstitials' zero-point energies. For the deepest H's energy against the enthalpy of solution in the bulk, in 14 cases (H), rev-vdW-DF2 was off by a mean 0.11 eV (24% of their mean size), and by 21% in the changes between them, which met our mark. The first figure is 42% in RPBE, 52% in BEEF-vdW and 23% in r²SCAN+rVV10. For the face's state against the deepest, beside the enthalpy of segregation, in 15 cases (C, S, Si and H), rev-vdW-DF2 was off by a mean 0.29 eV (23% of their mean size), and by 56% in the changes between them, which missed our mark. The first figure is 25% in RPBE, 25% in BEEF-vdW and 30% in r²SCAN+rVV10. Those on a lattice site were off by 0.70 eV (50%) and 0.75 eV (79%), against measurements that we had marked beforehand as weak.", "In random samples, the differences between a case's states and tops moved by a mean 0.01 eV (1% of their mean size) and at most 0.10 eV, in 174 cases, with two more k-points each way in rev-vdW-DF2. Lone atoms' formation energies then moved by a mean 0.01 eV (1% of their mean size) and at most 0.14 eV, in 171 cases. The Bader charges' grid wasn't tested.", "Our DFT code, a second code with its own datasets, differed on the energies between states and tops by a mean 0.02 eV (1% of their mean size) and at most 0.14 eV, in 122 cases, and in r²SCAN+rVV10 by a mean 0.02 eV (1% of their mean size) and at most 0.15 eV, in 122 cases. It didn't repeat the formation energies.", "On lattice sites, a larger slab moved those differences in rev-vdW-DF2 by a mean 0.11 eV (13% of their mean size) and at most 0.53 eV, in 18 cases, and the formation energies by a mean 0.09 eV (5% of their mean size) and at most 0.59 eV, in 20 cases.", "Between the atoms, a larger slab moved those differences in rev-vdW-DF2 by a mean 0.08 eV (4% of their mean size) and at most 0.37 eV, in 9 cases, and the formation energies by a mean 0.05 eV (4% of their mean size) and at most 0.20 eV, in 9 cases.", "With three times the starts, on the same potential, 1 of 119 states and 1 of 15 tops were new or over 0.05 eV lower."], "sites": [{"site_under_the_outermost_atoms_Å": 0.1, "the_guest_lies": "in the site", "formation_energy_eV": {"rev-vdW-DF2": 1.3, "RPBE": 1.18, "BEEF-vdW": 1.16, "r²SCAN+rVV10": 1.06, "range": "0.24 eV, 20% of their mean size", "signs": "agree"}, "energy_over_that_at_4.3_Å_eV": {"rev-vdW-DF2": -0.59, "RPBE": -0.57, "BEEF-vdW": -0.65, "r²SCAN+rVV10": -0.92, "range": "0.35 eV, 51% of their mean size", "signs": "agree"}, "in_rev-vdW-DF2": {"move_off_the_site_Å": 0.42, "height_over_the_clean_face's_outermost_atoms_Å": 0.36, "nearest_neighbours_Å": {"Si": [2.44, 2.47, 2.47, 2.49, 2.6], "Co": [2.87, 2.91, 2.95]}, "bader_charge_e": 0.08, "largest_move_of_a_film_atom_Å": 0.12, "it_and_its_neighbours_Å": "Mo 0.00 0.00 0.36; Si -2.21 -0.10 -0.66; Si 0.84 2.29 0.02; Si 2.23 -0.10 -0.68; Si 0.83 -2.32 0.01; Si 0.03 -0.90 -2.08; Co -1.36 2.19 -0.89; Co 0.89 1.25 -2.11; Co -1.37 -2.30 -0.88"}}, {"site_under_the_outermost_atoms_Å": 0.9, "the_guest_lies": "in the site", "formation_energy_eV": {"rev-vdW-DF2": 1.02, "RPBE": 0.97, "BEEF-vdW": 1.01, "r²SCAN+rVV10": 0.92, "range": "0.10 eV, 10% of their mean size", "signs": "agree"}, "energy_over_that_at_4.3_Å_eV": {"rev-vdW-DF2": -0.88, "RPBE": -0.78, "BEEF-vdW": -0.8, "r²SCAN+rVV10": -1.05, "range": "0.27 eV, 31% of their mean size", "signs": "agree"}, "in_rev-vdW-DF2": {"move_off_the_site_Å": 0.29, "height_over_the_clean_face's_outermost_atoms_Å": -0.62, "nearest_neighbours_Å": {"Si": [2.45, 2.47, 2.5, 2.51, 2.53, 2.58], "Co": [2.72, 2.73, 2.78, 2.83, 2.98]}, "bader_charge_e": 0.24, "largest_move_of_a_film_atom_Å": 0.38, "it_and_its_neighbours_Å": "Mo 0.00 0.00 -0.62; Si -0.69 2.35 -0.55; Si 2.37 -0.06 0.07; Si 1.49 1.25 -2.18; Si -2.35 -0.36 0.18; Si 0.09 -0.99 -2.94; Si -0.85 -2.43 -0.46; Co 1.54 2.17 -0.07; Co 1.42 -2.27 -0.10; Co -2.07 -1.09 -2.13; Co -0.81 1.17 -3.06; Co 2.35 -1.00 -2.14"}}, {"site_under_the_outermost_atoms_Å": 3.0, "the_guest_lies": "in the site", "formation_energy_eV": {"rev-vdW-DF2": 1.68, "RPBE": 1.55, "BEEF-vdW": 1.6, "r²SCAN+rVV10": 1.73, "range": "0.18 eV, 11% of their mean size", "signs": "agree"}, "energy_over_that_at_4.3_Å_eV": {"rev-vdW-DF2": -0.22, "RPBE": -0.2, "BEEF-vdW": -0.21, "r²SCAN+rVV10": -0.24, "range": "0.04 eV, 18% of their mean size", "signs": "agree"}, "in_rev-vdW-DF2": {"move_off_the_site_Å": 0.06, "height_over_the_clean_face's_outermost_atoms_Å": -3.0, "nearest_neighbours_Å": {"Si": [2.38, 2.43, 2.44, 2.44, 2.53, 2.53, 2.71], "Co": [2.69, 2.71, 2.72, 2.76, 2.78, 2.8]}, "bader_charge_e": 0.05, "largest_move_of_a_film_atom_Å": 0.19, "it_and_its_neighbours_Å": "Mo 0.00 0.00 -3.00; Si -1.35 -1.36 -4.40; Si -2.25 0.10 -2.10; Si 0.96 -2.24 -2.92; Si 0.11 0.92 -5.25; Si 2.36 0.09 -2.11; Si 0.96 2.34 -2.95; Co -1.23 -2.21 -2.08; Si 0.07 0.94 -0.46; Co 0.94 -1.28 -0.79; Co -1.24 2.25 -2.11; Co -2.21 0.99 -4.32; Co 1.01 -1.27 -5.25; Co 2.26 0.97 -4.35"}}, {"site_under_the_outermost_atoms_Å": 4.3, "the_guest_lies": "in the site", "formation_energy_eV": {"rev-vdW-DF2": 1.9, "RPBE": 1.75, "BEEF-vdW": 1.81, "r²SCAN+rVV10": 1.97, "range": "0.22 eV, 12% of their mean size", "signs": "agree"}, "in_rev-vdW-DF2": {"move_off_the_site_Å": 0.1, "height_over_the_clean_face's_outermost_atoms_Å": -4.26, "nearest_neighbours_Å": {"Si": [2.37, 2.41, 2.42, 2.43, 2.52, 2.53, 2.55], "Co": [2.73, 2.75, 2.75, 2.76, 2.77, 2.78]}, "bader_charge_e": -0.02, "largest_move_of_a_film_atom_Å": 0.16, "it_and_its_neighbours_Å": "Mo 0.00 0.00 -4.26; Si -1.36 1.35 -2.87; Si -2.22 -0.11 -5.21; Si 0.94 2.22 -4.38; Si 0.10 -0.93 -2.01; Si 2.34 -0.09 -5.19; Si 0.93 -2.35 -4.36; Si 0.08 -0.92 -6.64; Co 1.01 1.27 -2.06; Co -1.26 2.22 -5.28; Co -2.23 -1.01 -2.99; Co 2.23 -0.98 -2.97; Co -1.28 -2.26 -5.25; Co 0.98 1.28 -6.53"}}], "doubts": ["Some of these results are doubtful; see the notes after them."], "notes_on_the_results": {"doubts": ["The clean slab may be a magnet, as its test with spin gave no usable energy."]}, "run_times": ["rev-vdW-DF2 single points on a crystal at several volumes in VASP, 3 runs (1 to 8 atoms): 353 to 525 s each on 16 vCPUs (AMD EPYC).", "RPBE single points on a crystal at several volumes in VASP, 3 runs (1 to 8 atoms): 25 to 93 s each on 16 vCPUs (AMD EPYC).", "BEEF-vdW single points on a crystal at several volumes in VASP, 3 runs (1 to 8 atoms): 399 to 598 s each on 16 vCPUs (AMD EPYC).", "r²SCAN+rVV10 single points on a crystal at several volumes in VASP, 3 runs (1 to 8 atoms): 94 to 354 s each on 16 vCPUs (AMD EPYC).", "a search with the learned potential PET-MAD, 5 runs (80 atoms): 56 to 114 s each on 16 vCPUs (AMD EPYC, Intel Xeon).", "rev-vdW-DF2 relaxation of a slab in VASP, with the learned potential PET-MAD choosing the steps, 6 runs (80 atoms): 872 to 1,248 s each on 16 vCPUs (AMD EPYC, Intel Xeon).", "rev-vdW-DF2 single point on a slab in VASP, with Bader's charges by critic2, 5 runs (80 atoms): 614 to 793 s each on 16 vCPUs (AMD EPYC, Intel Xeon).", "RPBE, BEEF-vdW and r²SCAN+rVV10 single points on a slab in VASP, 5 runs (80 atoms): 2,099 to 5,257 s each on 16 vCPUs (AMD EPYC, Intel Xeon).", "rev-vdW-DF2 test for spin in VASP, 5 runs (80 atoms): 2,349 to 14,972 s each on 16 vCPUs (AMD EPYC, Intel Xeon)."]}